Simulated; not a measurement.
{"formula": "Hf3CBi2", "space_group": "Immm", "property": "plasma frequency and Fermi velocity", "method": {"name": "r²SCAN+rVV10", "program": "The DFT code and BoltzTraP2 26.3.1", "known_error": "In our tests on 28 metals, its plasma frequencies missed the measured ones by 13% in the median and were mostly too high, most of all in the magnets Fe and FeSn, at 1.7 and 2.6 times the measured."}, "notes": ["BoltzTraP2 interpolated the bands from 684 irreducible k-points. The sums over the Fermi surface are at 300 K, without spin–orbit coupling. The plasma frequency is Drude's, unscreened. All electrons are taken to have one mean free path λ, which isn't calculated. Correlations that make electrons heavier are left out."], "values": {"plasma_frequency_eV": 4.06, "rms_fermi_velocity_1e5_m_per_s": 5.32, "resistivity_times_mean_free_path_1e-16_ohm_m2": 17.3, "lowest_plasma_frequency_eV": 2.19, "highest_plasma_frequency_eV": 5.64, "resistivity_times_mean_free_path_along_best_axis_1e-16_ohm_m2": 9.23, "resistivity_times_mean_free_path_along_worst_axis_1e-16_ohm_m2": 52.9}, "structure": {"cell": {"a": 3.311, "b": 4.377, "c": 18.594}, "sites": [["Hf", "2a", 0, 0, 0], ["Hf", "4i", 0, 0, 0.4155], ["C", "2d", 0.5, 0, 0.5], ["Bi", "4i", 0, 0, 0.1706]], "relaxed_in": "r²SCAN+rVV10", "starting_structure": "a calculated one from the Alexandria database"}, "ground_state": {"method": "r²SCAN+rVV10", "program": "dft", "energy_above_hull_meV_per_atom": 67, "magnetic_order": "none"}, "notes_on_the_results": {"notes": ["The plasma frequency is 5.64 eV along a, 3.58 along b and 2.19 along c, with a root mean square of 4.06. On their own k-mesh, these sums have 0.50 states per eV and atom at the Fermi level.", "The resistivity times λ is 9.23 × 10⁻¹⁶ Ω m² along a, 21.8 along b and 52.9 along c, with a harmonic mean of 17.3."]}, "run_times": {"this_property": ["r²SCAN+rVV10 single point with band energies (6 atoms, 400 k-points, bands at 103 k-points): 11 s on 4 vCPUs (AMD EPYC).", "r²SCAN+rVV10 single point with band energies, 4 runs (6 atoms, 400 k-points): from 12 s (bands at 282 k-points) to 17 s (bands at 320 k-points) on 16 vCPUs (AMD EPYC), summing to 56 s.", "BoltzTraP2, band interpolation and Boltzmann transport, 3 runs (6 atoms): from 5 s (4 bands, 103 irreducible k-points) to 8 s (5 bands, 684 irreducible k-points) on 4 vCPUs (AMD EPYC), summing to 18 s.", "Together these used 17 vCPU-minutes."]}}